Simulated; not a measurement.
{"formula": "CaErAgTe3", "space_group": "P2_1/m", "property": "band gap", "method": {"name": "HSE06, without phonons or spin–orbit coupling, but for the values that name the coupling", "program": "our DFT code", "known_error": "In our tests on 80 compounds of Cu or Ag, HSE06 missed the measured gap by 0.35 eV on average, and was usually too narrow."}, "notes": ["HSE06's band edges were sought on its k-mesh, at points where the ground state's bands lie at or near their edges, and where its own levels pointed to a narrower gap. So a place that symmetry doesn't fix is usually taken from those bands, and is only rough.", "Real 4f levels can lie within the gap, and absorb light below it.", "Coordinates of k are in the reciprocal axes of the conventional cell.", "The remaining notes are on the crystal's structure and ground state.", "Er is calculated as trivalent, with its 4f electrons held in the core, so their moment and levels are left out. Its PAW file is pslibrary's, regenerated with an added f projector that was set by agreement with VASP.", "The ground state's values with spin–orbit coupling are our DFT code's without it, plus the changes that VASP finds in r²SCAN, since our DFT code can't add it with our PAW files that hold 4f electrons in the core."], "caution": "The crystal's structure or ground state is in some doubt; see the notes after the results.", "values": {"band_gap_eV": 1.16, "gap_type": "indirect", "valence_top_at": "Γ", "conduction_bottom_at": "zone-boundary point k = (0, 0, 0.5)", "least_direct_gap_eV": 1.28, "least_direct_gap_at": "near k = (0.01, 0, 0.33)", "band_gap_with_spin_orbit_eV": 1.01, "least_direct_gap_with_spin_orbit_eV": 1.17}, "structure": {"cell": {"a": 8.381, "b": 4.267, "c": 10.095, "beta": 103.67}, "sites": [["Ag", "2e", 0.0832, 0.25, 0.0836], ["Ca", "2e", 0.2119, 0.25, 0.7748], ["Er", "2e", 0.6816, 0.25, 0.6708], ["Te", "2e", 0.0721, 0.25, 0.3569], ["Te", "2e", 0.5821, 0.25, 0.3546], ["Te", "2e", 0.7186, 0.25, 0.9773]], "relaxed_in": "r²SCAN+rVV10", "starting_structure": "a calculated one from the Alexandria database"}, "ground_state": {"method": "r²SCAN+rVV10", "program": "our DFT code", "energy_above_hull_meV_per_atom": 5, "band_gap_eV": 0.81, "band_gap_with_spin_orbit_eV": 0.66, "magnetic_order_without_4f_moments": "none"}, "notes_on_the_results": {"notes": ["The gap with spin–orbit coupling is HSE06's, less the 0.15 eV that the coupling takes from the gap in VASP's r²SCAN on this structure. That is only an estimate, and may be too wide, since VASP's band edges weren't searched for. The least direct gap with it is estimated in the same way. The coupling can't be added in our DFT code, since our PAW files with 4f electrons in the core are only scalar-relativistic.", "The remaining notes are on the crystal's structure and ground state.", "The ground state's band edges weren't searched for again with spin–orbit coupling, so its gap with that may be too wide."]}, "run_times": {"this_property": ["Our DFT code, HSE06 single point with band energies (12 atoms, 48 k-points, bands at 3 k-points): 5.5 min on 16 vCPUs (Intel Xeon).", "Our DFT code, HSE06 single point (12 atoms, 48 k-points): 3.1 min on 16 vCPUs (Intel Xeon).", "Together these used 2.3 vCPU-hours."]}}